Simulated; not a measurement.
{"formula": "Sc4Hf4Zr", "space_group": "C2/m", "property": "optical response and colour of a metal", "method": {"name": "r²SCAN", "program": "dft", "known_error": "In our tests on 21 metals, its reflectance near 633 nm missed the measured one by 4 percentage points in the median, but by 19 to 28 in copper, TiN and AuAl₂, and in an earlier test by 38 in VN."}, "notes": ["The spectrum is that of independent particles, without local fields or spin–orbit coupling. The free electrons' damping isn't calculated, but taken as 0.1 eV. The transitions between bands are smeared by 0.1 eV, and their lifetimes, which would smooth peaks and dips, are left out.", "A reflectance is a flat surface's at normal incidence, and the colour is that of its mirror reflection in daylight. They and ε are means over polarisations. The film is free-standing and has that mean ε, and the sunlight is AM1.5G. The sphere is far smaller than the wavelength, and a value for a range is a mean over photon energy.", "The lowest plasmon is taken as the first energy at which ε₁ rises through zero with an ε₂ under 2, or under 5 if that zero is sharp. The strongest peak of energy loss can lie far higher. Over 8 eV ε₁ often grazes zero, so the plasmon can be many eV wide, and another zero could have counted. Its energy hasn't been tested against measurement."], "values": {"unscreened_plasma_energy_of_free_electrons_eV": 2.53, "least_unscreened_plasma_energy_over_polarisations_eV": 1.64, "polarisation_of_plasmon_and_onset": "in the direction in which the crystal conducts best", "lowest_plasmon_eV": 15.07, "interband_onset_eV": null, "reflectance_percent": {"450 nm": 55, "550 nm": 56, "633 nm": 54, "650 nm": 55}, "permittivity_at_633_nm": {"ε1": 0.98, "ε2": 22}, "interband_ε2": {"0.5 eV": 49, "0.75 eV": 48, "1 eV": 42, "1.25 eV": 32, "1.5 eV": 25, "2 eV": 22, "3 eV": 13, "5 eV": 7.0}, "colour_CIELAB": {"L*": 79, "a*": -2, "b*": 1, "C*": 2}, "sunlight_absorbed_by_an_opaque_piece_percent": 42, "daylight_through_a_10_nm_film_percent": 21, "width_of_hyperbolic_range_eV": 0.0, "absorption_of_a_small_sphere_in_water_um2_per_um3": {"400 to 700 nm": 15, "700 to 1350 nm": 4.9}, "mean_interband_ε2_from_800_to_2500_nm": 39}, "structure": {"cell": {"a": 15.48, "b": 3.204, "c": 8.636, "beta": 101.14}, "sites": [["Sc", "4i", 0.1515, 0, 0.5797], ["Sc", "4i", 0.1736, 0, 0.2349], ["Hf", "4i", 0.3355, 0, 0.083], ["Hf", "4i", 0.4905, 0, 0.6773], ["Zr", "2a", 0, 0, 0]], "relaxed_in": "r²SCAN", "starting_structure": "a calculated one from the Alexandria database"}, "ground_state": {"method": "r²SCAN", "program": "dft", "energy_above_hull_meV_per_atom": 46, "magnetic_order": "none"}, "notes_on_the_results": {"notes": ["The free electrons' plasma energy is 2.53 eV (3.3 along b, 2.3 along a and 1.6 perpendicular to the ab plane). The plasmon is given for light polarised in the direction in which the crystal conducts best. That polarisation's ε₁ first rises through zero at 0.67 eV, but with an ε₂ of 29 that is too damped to count as a plasmon. The lowest zero that is sharp, or has little loss, is the plasmon at 15.07 eV.", "For light polarised in the direction in which the crystal conducts best, the ε₂ of the transitions between bands is already over 1 at 0.3 eV, the lowest energy that is looked at, so no onset is given. A clear window, in which it stays under 1 just above the plasmon, is looked for only where the plasmon lies under 5 eV.", "At 633 nm, by axis, ε is −2.0 + 22i at 29° from a, 0.97 + 22i at 40° from c and 4.0 + 22i along b. Depending on the polarisation, the reflectance runs from 53 to 56%, a contrast of 3 points.", "The absorption of a small sphere of it in water has no strong, clear peak between 0.5 and 5 eV, but rises to 76 μm² per μm³ by 5 eV. The sphere's plasmon needs ε₁ near −3.5 and a small ε₂.", "From 0.95 eV to 2.22 eV, ε₁ is negative for one polarisation and positive for another, and that is the widest of several such stretches. But to count as hyperbolic it has to be larger in size than ε₂ in both, and no such range is 0.05 eV wide. Within that stretch it comes nearest at 1.37 eV, where ε is −7.4 + 31i at 45° from c and 5.7 + 24i along b."]}, "run_times": {"this_property": ["r²SCAN single point with independent-particle optics (9 atoms, 375 k-points, 186 bands, k·p interpolation between the k-points): 41 s on 16 vCPUs (AMD EPYC)."]}}